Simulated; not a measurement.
{"formula": "CoFePaO6", "space_group": "P4_2nm", "property": "magnetocrystalline anisotropy and orbital moments", "method": {"name": "r²SCAN with spin–orbit coupling", "program": "dft", "known_error": "Our tests hardly cover such a crystal, and so don't give its error."}, "notes": ["None of the insulators with first-row d³ or high-spin d⁵ ions that we set against measurement had a measured anisotropy over 0.3 meV per magnetic atom. Where the calculated one was larger, PBE and r²SCAN have differed by as much as a factor of two or three.", "The finest k-mesh has 216 points, with a smearing of 0.05 eV.", "The anisotropy is for 0 K, and includes the dipolar energy.", "An element's sites are numbered as they come in the structure.", "The remaining notes are on the crystal's structure and ground state.", "Few compounds of Pa have been made, so a missing competing phase is likelier than usual.", "In our tests on oxides, the gap in r²SCAN with a U missed measured ones by 0.5 eV on average, and was about as often too wide as too narrow.", "r²SCAN+U can choose the wrong magnetic order, or give one to a crystal that really has none."], "caution": "Some of these results are doubtful; see the notes after them.", "structure": {"cell": {"a": 4.7, "c": 9.365}, "sites": [["Co", "2a", 0, 0, 0], ["Fe", "2a", 0, 0, 0.3336], ["Pa", "2a", 0, 0, 0.6678], ["O", "4c", 0.1763, 0.1763, 0.1593], ["O", "4c", 0.1977, 0.1977, 0.8501], ["O", "4c", 0.2125, 0.2125, 0.492]], "relaxed_in": "r²SCAN+U (U = 2.3 eV on Co and 2.5 eV on Fe)", "starting_structure": "a calculated one from the Alexandria database"}, "values": {"spin_magnetisation_T": 0.68}, "ground_state": {"method": "r²SCAN+U", "program": "dft", "energy_above_hull_meV_per_atom": 171, "magnetic_order": "ferromagnetic"}, "notes_on_the_results": {"notes": ["These values may be far off, even in sign, since it is an insulator whose Co has 3 of one spin's d orbitals, and 2 of the other's, over 80% full.", "The anisotropy is from self-consistent runs with spin–orbit coupling, which is too strong in a 5f shell for second variation. In r²SCAN, without the coupling, the spin moments within atomic spheres are Co 1.12, Fe 3.81, Pa 0.04, O1 0.10, O2 0.07, O3 0.11 μB. This calculation leaves out the U, so its moments and gap differ from the ground state's. The magnetic atoms are taken to be those of Co and Fe. Without spin–orbit coupling, and on a rough k-mesh, the gap is about 0.3 eV. With the coupling, the narrowest in the self-consistent runs is 0.25 eV.", "The spins come out lying in the plane at right angles to c. Along c they cost 0.43 meV per magnetic atom more, so K = −1.32 MJ/m³.", "As a magnet it has no easy axis, and so no magnetic hardness.", "None of our tests against measurement had a 5f shell with so small a moment, or none."]}, "run_times": {"this_property": ["r²SCAN single point with force-theorem magnetic anisotropy (18 atoms, 64 k-points, spin-polarised): 2.4 min on 4 vCPUs (Intel Xeon).", "pymatgen, Ewald sums of magnetic dipoles: 1 s on 4 vCPUs (AMD EPYC).", "r²SCAN+SOC single point, 8 runs (18 atoms): from 72 s to 20 min (both of those: 64 k-points) on 16 vCPUs (Intel Xeon), summing to 48 min.", "Together these used 13 vCPU-hours."]}}